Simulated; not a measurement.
{"formula": "Cs2NpF6", "space_group": "P-3m1", "property": "magnetic ordering temperature, exchange couplings and magnons", "method": {"name": "r²SCAN+U (U = 1 eV on Np) fit to collinear orders' energies, with a classical Monte Carlo", "program": "The DFT code and UppASD 6.0.2", "known_error": "Our tests had too few crystals with such spins to give its error."}, "notes": ["These values belong to the calculated collinear order, which may well not be the real one, and another order would have others.", "The couplings are from the energies of collinear orders, with the relaxed crystal held. 12 runs were made, in cells of up to 36 atoms. The k-meshes have 12 to 36 points.", "The remaining notes are on the crystal's structure and ground state.", "The ground state's moments on neptunium are the spins alone, without the orbital moments that spin–orbit coupling brings. The real moments on neptunium, and their order, may be quite different, or they may vanish.", "With spin–orbit coupling a gap in r²SCAN+U is usually too narrow, so it needn't be nearer the real one than the gap without.", "r²SCAN+U can choose the wrong magnetic order, or give one to a crystal that really has none."], "caution": "Some of these results are doubtful; see the notes after them.", "structure": {"cell": {"a": 6.614, "c": 4.956}, "sites": [["Cs", "2d", "1/3", "2/3", 0.298], ["Np", "1a", 0, 0, 0], ["F", "6i", 0.1602, 0.8398, 0.7657]], "relaxed_in": "r²SCAN+U (U = 1 eV on Np)", "starting_structure": "a calculated one, made by putting other elements into a structure from the Materials Project or the Crystallography Open Database and relaxing it with the learned potential PET-OMat"}, "values": {"curie_temperature_K": null}, "ground_state": {"method": "r²SCAN+U", "program": "dft", "energy_above_hull_meV_per_atom": 0, "magnetic_order": "ferromagnetic", "kind_of_order_is_decided_in_this_method": false}, "notes_on_the_results": {"notes": ["Because of the f moments of Np, none of the figures below is given as a value.", "They are fitted to E = −Σ J e·e over pairs of unit vectors, so a positive J favours parallel spins. There are 3 couplings, out to 8.3 Å, which take in those of longer bonds. The fit misses the energies by 0.00 meV per spin, where those energies span 0.01 meV per spin. The spins are Np 3.0 μB, by the orders' net moments. Spin–orbit coupling is left out, and the functional describes the f moments of Np badly, so what follows may be far from the truth.", "No coupling reaches 0.01 meV, so its spins are as good as free, and there are no values.", "The remaining notes are on the crystal's structure and ground state.", "The magnetic order is undecided, since the lowest states are too close to rank with confidence."]}, "run_times": {"this_property": ["r²SCAN+U single point, 6 runs (18 atoms, spin-polarised): from 31 s to 68 s (both of those: 24 k-points) on 4 vCPUs (Intel Xeon), summing to 5.0 min.", "r²SCAN+U single point, 6 runs (36 atoms, spin-polarised): from 18 s (12 k-points) to 85 s (18 k-points) on 16 vCPUs, summing to 5.5 min.", "Together these used 1.8 vCPU-hours."]}}